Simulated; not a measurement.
{"formula": "Cd7ZnTe8", "space_group": "F-43m", "property": "point defect", "of": {"defect": "interstitial Te"}, "method": {"name": "HSE06 supercell at one k-point, with the atoms held where r²SCAN+rVV10 left them after a search in PBEsol, and corrected for its size", "program": "VASP 6.6.1, with our DFT code for the band gap and the permittivities, and pydefect 0.10.1 for the correction", "known_error": "This sort of defect wasn't checked systematically, but donors' levels deeper than 0.1 eV were 0.3 eV from measured ones on average, and anion vacancies' 0.5 eV."}, "notes": ["Charges from +2 to −2 were calculated, in a supercell of 64 atoms whose images lie 12.9 Å apart. There, at one mean-value k-point, away from Γ, VASP relaxed 16 defect structures with PBEsol, and then, with r²SCAN+rVV10, the best at each charge that the defect held. A relaxation stops, often at its first step in the second functional, once it is predicted to gain under 4 meV more in the first or 8 meV in the second, and that gain is counted. One that runs out of steps may have up to 50 meV left. The size correction (after Kumagai and Oba) uses a static permittivity of 10.5.", "Each charge's spin was chosen in PBEsol, at a k-point that splits degenerate levels, so a higher one may be the true one. Only its likeliest places were calculated, so a lower one may have been missed. Only the nearest neighbours are listed, so longer bonds may be left out.", "The remaining notes are on the crystal's structure and ground state.", "Without spin–orbit coupling, a narrow gap in r²SCAN+rVV10 of a compound of Sb, Te, Hg or Tl can be too wide as well as too narrow.", "With spin–orbit coupling a gap in r²SCAN+rVV10 is usually too narrow, so it needn't be nearer the real one than the gap without."], "caution": "The crystal's structure or ground state is in some doubt; see the notes after the results.", "structure": {"cell": {"a": 12.924}, "sites": [["Cd", "4a", 0, 0, 0], ["Cd", "24g", 0.0015, 0.25, 0.25], ["Zn", "4b", 0.5, 0.5, 0.5], ["Te", "16e", 0.3804, 0.3804, 0.3804], ["Te", "16e", 0.8749, 0.8749, 0.8749]], "relaxed_in": "r²SCAN+rVV10", "starting_structure": "an ordered model of a disordered alloy, made by putting other elements into a structure from the Materials Project or the Crystallography Open Database and relaxing it with the learned potential PET-OMat"}, "values": {"host_band_gap_eV": 1.61, "stable_charges": [1, 0], "transition_levels": [{"charges": "+1/0", "above_valence_band_eV": 0.3, "below_conduction_band_eV": 1.3}]}, "ground_state": {"method": "r²SCAN+rVV10", "program": "our DFT code", "energy_above_hull_meV_per_atom": 7, "magnetic_order": "none"}, "notes_on_the_results": {"notes": ["VASP then ran HSE06 on three of the defect's structures and on the perfect cell, with the atoms held. Those are the states that were stable in r²SCAN or might become so, and the hybrid hasn't tested any other charge. The valence-band top is the perfect cell's highest level, moved by r²SCAN's step from its k-point to the true top, and the gap of 1.6 eV is HSE06's by our DFT code. These values leave out spin–orbit coupling, which narrows the ground state's gap by 0.26 eV.", "As the Fermi level rises through the gap, the defect's charge goes from +1 to 0. (+1/0) lies 0.30 eV above the valence-band top and 1.30 eV below the conduction-band bottom. No negative state was found to be stable in the gap.", "Counting from the valence-band top, the study from r²SCAN+rVV10's energies, in the same gap, has (+1/0) at 0.31 eV.", "At a charge of 0, it has 3 Cd at 2.77 to 2.96 Å and 1 Te at 2.83 Å, and one Te atom has moved 1.4 Å away from it. At a charge of +1, with one unpaired electron and 69% of the atoms' spin on two Te, it has 1 Te at 2.76 Å and 3 Cd at 2.83 to 3.00 Å, and one Te atom has moved 1.5 Å away from it.", "The remaining notes are on the crystal's structure and ground state.", "The ground state's band edges weren't searched for again with spin–orbit coupling, so its gap with that may be too wide."]}, "run_times": {"this_property": ["Our DFT code, r²SCAN single point, 2 runs (16 atoms): 9 s (16 k-points) and 15 s (4×4×4 k-mesh) on 4 vCPUs (AMD EPYC).", "Our DFT code, r²SCAN single point with band energies, 3 runs (16 atoms): from 8 s (16 k-points, bands at 2 k-points) to 26 s (16 k-points, bands at 22 k-points) on 4 vCPUs (AMD EPYC), summing to 53 s.", "Our DFT code, HSE06 single point (16 atoms, 3×3×3 k-mesh): 67 s on 16 vCPUs (AMD EPYC).", "Our DFT code, r²SCAN DFPT Γ-point phonons, permittivity and Born charges with their ground state (16 atoms, 4×4×4 k-mesh, 4×4×4 k-mesh for the density and further k-points of its own for the field's response): 3.0 min on 16 vCPUs (AMD EPYC).", "pydefect, finite-size charge corrections, 17 runs: 2 to 3 s each on 4 vCPUs (AMD EPYC), summing to 38 s.", "Its runs, timed or not, include those on the perfect crystal, and the semilocal search for the defect's structures."]}}